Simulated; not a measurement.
{"formula": "Cu2PtAl", "space_group": "F-43m", "property": "Bader charges", "method": {"name": "r²SCAN, with Bader's analysis of the density", "program": "our DFT code", "known_error": "In our tests on over 100 crystals, our DFT code's and VASP's mean charges of an element differed by 0.01 e in the median, and by about 0.3 e at most, in perchlorates, where our DFT code's match a calculation with all the electrons."}, "notes": ["Sites are numbered by element in the order of the structure's list, and are given only where an element's atoms differ by 0.05 e or more.", "A Bader charge is not an oxidation state: in a salt it's usually smaller, and in an alloy it also counts how the atoms share the space.", "Our own script averages the atoms' charges, and gives any maximum of the density on a bond between two like atoms of a non-metal or metalloid to those atoms.", "Electrons between the atoms, as in an electride, count as an atom's unless the density has a maximum there.", "The values leave out spin–orbit coupling."], "values": {"mean_charges_e": {"Cu": -0.01, "Pt": -1.98, "Al": 2.0}, "charges_of_unlike_sites_e": {"Cu1": -0.19, "Cu2": 0.17}, "mean_basin_volumes_Å3": {"Cu": 11.8, "Pt": 22.9, "Al": 5.7}}, "structure": {"cell": {"a": 5.936}, "sites": [["Cu", "4a", 0, 0, 0], ["Cu", "4c", 0.25, 0.25, 0.25], ["Pt", "4b", 0.5, 0.5, 0.5], ["Al", "4d", 0.75, 0.75, 0.75]], "relaxed_in": "r²SCAN", "starting_structure": "a calculated one from the Alexandria database"}, "ground_state": {"method": "r²SCAN", "program": "our DFT code", "energy_above_hull_meV_per_atom": 68, "magnetic_order": "none"}, "run_times": {"this_property": ["Our DFT code, r²SCAN single point with Bader charges (4 atoms, 16×16×16 k-mesh): 17 s on 4 vCPUs (Intel Xeon)."]}}